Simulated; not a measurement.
{"formula": "Cu2HgGeSe3S", "space_group": "Cm", "property": "dielectric response", "method": {"name": "r²SCAN perturbation theory, at 0 K", "program": "dft", "known_error": "In our tests against measurements, in r²SCAN, electronic permittivities were typically 5% off (81 crystals)."}, "notes": ["HSE06, or a U, can also open a gap in a crystal that is really a metal, and an insulator's response then doesn't apply to it.", "The remaining notes are on the crystal's structure and ground state.", "The ground state's two gaps alone don't show whether spin–orbit coupling has inverted the bands.", "r²SCAN puts Cu's and Ag's filled d levels too high, so such a compound's gap is typically 0.6 to 1.1 eV too narrow, and can close."], "values": {"static_permittivity": null, "electronic_permittivity": null, "ionic_permittivity": null, "refractive_index": null, "principal_refractive_indices": null, "birefringence": null, "reflectance_below_the_gap": null, "electronic_polarisability_Å3_per_formula_unit": null, "static_permittivity_tensor": null, "electronic_permittivity_tensor": null, "born_charges_e": null, "infrared_active_frequencies_cm-1": null, "permittivity_that_each_adds": null, "other_optical_frequencies_cm-1": null, "highest_polar_longitudinal_frequency_cm-1": null}, "structure": {"cell": {"a": 8.075, "b": 8.102, "c": 6.767, "beta": 126.16}, "sites": [["Cu", "4b", 0, 0.2353, 0], ["Hg", "2a", 0.4936, 0, 0.4832], ["Ge", "2a", 0.9997, 0, 0.481], ["Se", "2a", 0.631, 0, 0.2065], ["Se", "4b", 0.1321, 0.2291, 0.7593], ["S", "2a", 0.0923, 0, 0.2219]], "relaxed_in": "r²SCAN", "starting_structure": "a calculated one from the Open Quantum Materials Database"}, "ground_state": {"method": "r²SCAN", "program": "dft", "energy_above_hull_meV_per_atom": 11, "magnetic_order": "none"}, "notes_on_the_results": {"notes": ["No permittivity is given. In r²SCAN the crystal has no gap, so it screens a steady field completely.", "The crystal has no gap in r²SCAN, and a separate run found one of 0.62 eV in HSE06. Band gap in HSE06, with spin–orbit coupling: 0.58 eV, against 0.62 eV without it."]}}